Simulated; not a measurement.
{"formula": "MgSO3", "space_group": "Pnma", "property": "refractive index and optical absorption", "method": {"name": "r²SCAN by independent particles, moved to HSE06's gap, without excitons, local fields, phonons or spin–orbit coupling", "program": "dft", "known_error": "In our tests on 54 crystals with direct gaps over 1.2 eV, it missed the refractive index measured below the gap by 3% on average, while Abbe numbers were about a quarter too high, and absorption near the edge was often only half the measured."}, "notes": ["The onsets share the error of HSE06's gap. In our tests on 19 crystals other than halides to which it gave over 6 eV, HSE06 missed the measured gap, mostly an edge of absorption, by 0.65 eV on average, and was usually too narrow.", "The remaining notes are on the crystal's structure and ground state.", "The gap in r²SCAN is typically 20 to 30% too narrow, by our tests."], "caution": "The crystal's structure or ground state is in some doubt; see the notes after the results.", "structure": {"cell": {"a": 9.533, "b": 5.811, "c": 4.596}, "sites": [["Mg", "4c", 0.2181, 0.25, -0.1111], ["S", "4c", 0.391, 0.25, 0.3782], ["O", "4c", 0.0467, 0.25, 0.1439], ["O", "8d", 0.1632, 0.549, 0.6871]], "relaxed_in": "r²SCAN", "starting_structure": "a calculated one from the Alexandria database"}, "values": {"refractive_index_at_long_wavelengths": 1.66, "electronic_permittivity": 2.76, "refractive_index_at_589_nm": 1.68, "refractive_index_at_589_nm_by_polarisation": {"along a": 1.71, "along b": 1.7, "along c": 1.63}, "birefringence_at_long_wavelengths": 0.082, "birefringence_at_589_nm": 0.086, "abbe_number": 56, "onset_of_direct_absorption_at_1_per_μm_eV": 7.12, "onset_above_band_gap_eV": 0.47, "onset_of_direct_absorption_at_10_per_μm_eV": 7.41, "direct_absorption_at_589_nm_per_μm": 0, "efficiency_of_an_ideal_solar_cell_0.5_μm_thick_by_direct_absorption_percent": 0.0}, "ground_state": {"method": "r²SCAN", "program": "dft", "energy_above_hull_meV_per_atom": 124, "magnetic_order": "none"}, "notes_on_the_results": {"notes": ["Every transition is moved up by 1.13 eV, which makes the least direct gap 7.00 eV, as in HSE06. The band gap in HSE06 is 6.64 eV, and without phonons nothing is absorbed between the two.", "The transition across r²SCAN's least direct gap, at Γ, is forbidden or nearly so: its Kane energy 2|p|²/m is under 0.01 eV. The first transition at that point whose mean Kane energy is 1 eV or more lies 0.43 eV higher.", "Some polarisation reaches 1 per μm at 7.08 eV, and at 7.41 eV all of them do, a spread of 0.33 eV. By axis, it is first reached at 7.08 eV along a, 7.10 eV along b and 7.41 eV along c.", "Up to 14 eV, the mean ε₂, smoothed by 0.1 eV, has 5 peaks, of which the lowest in energy and the most prominent are 3.0 at 8.4 eV, 3.0 at 9.5 eV, 2.5 at 11.4 eV and 1.6 at 12.2 eV.", "The remaining notes are on the crystal's structure and ground state.", "The crystal's relaxation moved far from the starting structure.", "Another structure of this formula, one from the Materials Project in space group R-3, lies 48 meV per atom below the crystal."]}, "run_times": {"this_property": ["HSE06 single point with band energies (20 atoms, 24 k-points, bands at 5 k-points): 24 s on 16 vCPUs (Intel Xeon).", "r²SCAN single point with independent-particle optics (20 atoms, 72 k-points, 36-point k-mesh for the optics, 129 bands, k·p interpolation between the k-points): 85 s on 4 vCPUs (Intel Xeon).", "r²SCAN single point with independent-particle optics (20 atoms, 72 k-points, 1 k-point for the optics, 40 empty bands): 24 s on 4 vCPUs (Intel Xeon).", "Together these used 14 vCPU-minutes."]}}